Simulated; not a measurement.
{"material": "amorphous Ge₃₀Se₄₂Te₂₈", "nominal_atomic_percent": {"Ge": 30.0, "Se": 42.0, "Te": 28.0}, "how_its_cells_were_made": "A learned potential (a NEP) cooled 6 melts of about 100 atoms (starting temperature 1200 K) at 0.7 K/ps, under 0.3 GPa, and another, PET-MAD, annealed them. VASP, in r²SCAN+rVV10 without spin, then relaxed each glass's atoms and volume at 0 K. The melts were cooled under a load, which was chosen to bring six trial glasses near their measured densities. So fast a quench leaves more disorder than a real glass has, and the composition may really crystallise or unmix.", "cell": "Number 1 of 6. One cell's values scatter about the glass's.", "atoms_in_the_cell": {"Ge": 30, "Se": 42, "Te": 28}, "structure": {"method": "A learned potential's quench, last relaxed in r²SCAN+rVV10 by our DFT code.", "cubic_cell_side_angstrom": 14.765, "positions_angstrom": {"Ge": [[2.73, 0.88, 0.98], [3.98, 1.26, 9.07], [2.86, 12.36, 3.16], [10.9, 10.43, 3.03], [6.98, 7.88, 14.6], [3.22, 8.36, 9.08], [14.22, 9.24, 9.26], [5.44, 7.39, 5.93], [4.36, 11.21, 11.41], [4.66, 4.86, 8.8], [9.65, 3.42, 11.52], [2.08, 12.62, 13.98], [11.77, 3.57, 3.85], [0.68, 5.14, 7.86], [12.25, 5.54, 6.94], [6.75, 0.64, 1.18], [12.4, 1.04, 11.59], [8.89, 5.18, 5.49], [9.39, 13.8, 10.71], [0.77, 9.99, 11.92], [2.6, 5.38, 3.56], [4.32, 6.46, 0.71], [12.5, 12.4, 5.45], [12.27, 8.93, 6.1], [10.33, 8.68, 0.56], [0.72, 2.28, 10.48], [0.28, 2.99, 2.41], [10.14, 0.98, 14.22], [0.53, 14.41, 4.14], [8.6, 1.8, 4.06]], "Se": [[1.63, 3.08, 0.53], [10.18, 5.26, 3.5], [12.57, 3.35, 6.07], [8.19, 4.72, 10.13], [6.02, 13.82, 2.89], [10.11, 9.43, 5.08], [8.32, 2.96, 6.12], [8.38, 1.9, 12.79], [14.44, 0.15, 10.8], [4.46, 4.7, 2.31], [7.26, 2.66, 2.32], [5.83, 5.99, 13.72], [2.9, 13.02, 11.78], [13.2, 4.45, 2.15], [13.23, 6.94, 5.28], [13.95, 0.92, 2.66], [0.56, 2.66, 8.2], [5.01, 10.91, 9.16], [3.06, 9.15, 11.63], [2.07, 6.72, 14.74], [11.36, 8.63, 13.2], [9.19, 10.62, 1.4], [13.29, 5.62, 9.04], [11.19, 13.95, 12.57], [7.58, 9.36, 12.78], [8.87, 6.85, 0.85], [9.99, 6.18, 7.36], [11.62, 12.67, 3.25], [13.86, 10.44, 5.29], [0.04, 11.39, 10.18], [8.63, 14.12, 0.51], [14.35, 8.02, 11.33], [6.15, 6.64, 8.13], [11.97, 9.11, 8.46], [10.85, 1.42, 3.41], [12.27, 8.82, 1.94], [0.5, 10.8, 14.1], [1.15, 8.7, 7.75], [0.5, 12.34, 2.94], [1.42, 3.51, 4.43], [3.03, 2.07, 11.12], [1.02, 14.64, 14.29]], "Te": [[4.96, 1.19, 14.18], [4.31, 2.99, 7.11], [7.22, 6.71, 4.22], [4.84, 13.96, 6.42], [4.08, 12.17, 0.87], [8.67, 9.99, 8.79], [6.65, 12.94, 8.78], [10.29, 12.17, 6.9], [12.86, 2.52, 13.68], [6.28, 0.6, 10.13], [2.71, 13.98, 8.17], [13.99, 14.26, 6.41], [10.99, 5.07, 13.0], [3.03, 6.46, 5.89], [7.89, 14.11, 4.64], [11.06, 2.2, 9.72], [3.19, 0.12, 4.08], [5.27, 8.68, 1.65], [9.98, 11.06, 10.81], [9.69, 7.26, 11.79], [5.49, 10.05, 5.84], [6.31, 11.62, 13.07], [2.9, 10.62, 5.12], [2.46, 5.83, 9.94], [1.4, 7.35, 2.32], [14.52, 4.09, 12.04], [11.53, 13.22, 9.08], [5.89, 3.79, 10.91]]}}, "density": {"method": "The volume that VASP's r²SCAN+rVV10 gave after the learned potential's quench.", "known_error": "It was about 4% under the measured density in 32 chalcogenide glasses and films.", "g_per_cm3": 4.68}, "thermal_conductivity": {"method": "Calculated by the harmonic theory of Allen and Feldman, in r²SCAN+rVV10 without spin, by our plane-wave PAW DFT code. That relaxed the cell's atoms again at its volume, to 0.003 eV/Å, and found its force constants by perturbation theory, at 300 eV and Γ. They were interpolated to 4×4×4 wavevectors, with the long-ranged forces of the Born charges. A mode's diffusivity sums its couplings to the others by the heat flux, and we gave that sum's delta function a Gaussian's standard deviation of 0.35 meV, which is four spacings of the lower half of the modes. The modes have Bose–Einstein statistics, and the structure is frozen at every temperature. Anharmonicity, the long free paths of sound waves, any electrons' heat and a film's interfaces are left out.", "known_error": "It usually reads low, and it failed its check on changes. For about 35 chalcogenide glasses and films at room temperature, it gave a median of about 0.75 of the measured value, and 0.6 to 1.15 for eight in ten. Most bulk selenides read about 0.7, as did Ge₂Sb₂Te₅, the best-measured film, while one laboratory's films and two Te-rich glasses mostly read high. It followed the changes among bulk Ge–Ga–Se glasses, but among like tellurides it did worse than assuming none. Other temperatures are unchecked, and many such glasses soften or crystallise below 600 K.", "cautions": ["Some of these results are doubtful; see the notes after them."], "at_300_k_w_per_m_k": 0.139, "along_x_y_and_z_at_300_k_w_per_m_k": [0.15, 0.138, 0.13], "by_temperature_w_per_m_k": {"100 K": 0.127, "150 K": 0.134, "200 K": 0.137, "250 K": 0.138, "300 K": 0.139, "400 K": 0.14, "500 K": 0.141, "600 K": 0.141}, "notes_on_the_results": {"cautions": ["In this cell, some interpolated modes away from Γ are imaginary, and are left out."]}}, "dielectric_response": {"method": "Perturbation theory in r²SCAN+rVV10 by our DFT code, on one shifted k-point, with the ions' part from the harmonic modes at Γ. One soft mode can dominate that part in a cell.", "known_error": "These weren't checked against measurements, and defect levels in a quenched cell's gap can inflate them. In 99 chalcogenide cells the electronic constant was a median 6% above that of a method in VASP, and the static one 9%. In this cell, the program warned that the k-points may be too few for this response.", "electronic_dielectric_constant": 9.34, "static_dielectric_constant": 15.7, "mean_born_charges_e": {"Ge": 2.3, "Se": -1.39, "Te": -0.38}}, "run_times": ["r²SCAN+rVV10 relaxation, perturbation theory with a field and Allen–Feldman sums in our DFT code (100 atoms): 1,472 s on 16 vCPUs (AMD EPYC)."]}